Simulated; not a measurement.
{"series": "Core levels of the products of the adsorption of the hydrides of group 16 on bare C54-TiSi₂(001)", "what_changes": "the element", "about": "These values are gathered from the members' own records, and the series may have further members that aren't given here. A pair of members is compared in the methods that have both. The methods disagree on it if two put it in opposite orders, each by more than any stated margin, and it's otherwise too close to tell if one is within that margin. Signs are counted likewise. A percentage is null where the mean size is within the margin. Agreement between methods doesn't show that they're right.", "quantities": [{"quantity": "shift of the named atom's line from the free molecule's, in eV", "methods_and_checks": ["Plane-wave PAW DFT in VASP 6.6.1, as the difference of total energies with and without a core hole, corrected on a surface for the hole's periodic images. Each functional takes the same structure, which r²SCAN+rVV10 in our DFT code relaxed, mostly from a learned potential's proposal. Each element's binding energies are tied to one measured line, so the functionals' agreement on their size shows little, and it's their changes between members that test them. The runs have a frozen core, and on our test molecules r²SCAN's 2p shifts of Al, Si, P and S were on average 6 to 7% larger than all-electron PySCF's, by up to 0.6 eV, and some metals' were off by as large a share or more. A small shift whose initial- and final-state parts nearly cancel can be off by a larger one. A member with unlike atoms of an element gives the sort that its note names. Unless the quantity names an element, that atom can be of another element from one member to the next, as the one that binds comes first. Outside metals each face has its own zero, its vacuum level, so a change of binding energy between faces includes that of their potentials, and spectra wouldn't show it as it stands. Members can differ in their site and coverage, and their own records have the known errors."], "members": [{"member": "H2S", "note": "2p3/2 of S in SH, bonded to H, and to Si and Ti of the surface; counted from free H2S's S bonded to 2 H; its sort is unchecked against measurements", "r²SCAN": -3.91, "RPBE": -4.03, "PBEsol": -3.81}, {"member": "H2Se", "note": "3d5/2 of Se in HSe, bonded to H, and to Si and Ti of the surface; counted from free H2Se's Se bonded to 2 H; its sort is unchecked against measurements", "r²SCAN": -3.86, "RPBE": -3.93, "PBEsol": -3.75}], "agreement": {"margin": 0.1, "all methods": {"on_each_member's_sign": {"agree": 2, "disagree": 0}, "on_each_pair's_order": {"agree": 0, "disagree": 0, "too_close_to_tell": 1}}, "RPBE against r²SCAN": {"on_each_member's_sign": {"agree": 2, "disagree": 0}, "on_each_pair's_order": {"agree": 0, "disagree": 0, "too_close_to_tell": 1}, "mean_difference": -0.095, "mean_absolute_difference_as_percent_of_the_mean_size": 2.4, "mean_absolute_difference_in_changes_between_members_as_percent_of_their_mean_size": null}, "PBEsol against r²SCAN": {"on_each_member's_sign": {"agree": 2, "disagree": 0}, "on_each_pair's_order": {"agree": 0, "disagree": 0, "too_close_to_tell": 1}, "mean_difference": 0.105, "mean_absolute_difference_as_percent_of_the_mean_size": 2.7, "mean_absolute_difference_in_changes_between_members_as_percent_of_their_mean_size": null}}}, {"quantity": "shift from the substrate's own line, of a surface atom that the species has changed, in eV", "methods_and_checks": ["Plane-wave PAW DFT in VASP 6.6.1, as the difference of total energies with and without a core hole, corrected on a surface for the hole's periodic images. Each functional takes the same structure, which r²SCAN+rVV10 in our DFT code relaxed, mostly from a learned potential's proposal. Each element's binding energies are tied to one measured line, so the functionals' agreement on their size shows little, and it's their changes between members that test them. The runs have a frozen core, and on our test molecules r²SCAN's 2p shifts of Al, Si, P and S were on average 6 to 7% larger than all-electron PySCF's, by up to 0.6 eV, and some metals' were off by as large a share or more. A small shift whose initial- and final-state parts nearly cancel can be off by a larger one. A member with unlike atoms of an element gives the sort that its note names. Unless the quantity names an element, that atom can be of another element from one member to the next, as the one that binds comes first. Outside metals each face has its own zero, its vacuum level, so a change of binding energy between faces includes that of their potentials, and spectra wouldn't show it as it stands. Members can differ in their site and coverage, and their own records have the known errors."], "members": [{"member": "H2S", "note": "2p3/2 of surface Ti bonded to H and 8 Si, and to S of the species; its sort is unchecked against measurements", "r²SCAN": 0.62, "RPBE": 0.58, "PBEsol": 0.57}, {"member": "H2Se", "note": "2p3/2 of surface Ti bonded to H and 8 Si, and to Se of the species; its sort is unchecked against measurements", "r²SCAN": 0.63, "RPBE": 0.57, "PBEsol": 0.57}], "agreement": {"margin": 0.1, "all methods": {"on_each_member's_sign": {"agree": 2, "disagree": 0}, "on_each_pair's_order": {"agree": 0, "disagree": 0, "too_close_to_tell": 1}}, "RPBE against r²SCAN": {"on_each_member's_sign": {"agree": 2, "disagree": 0}, "on_each_pair's_order": {"agree": 0, "disagree": 0, "too_close_to_tell": 1}, "mean_difference": -0.05, "mean_absolute_difference_as_percent_of_the_mean_size": 8.0, "mean_absolute_difference_in_changes_between_members_as_percent_of_their_mean_size": null}, "PBEsol against r²SCAN": {"on_each_member's_sign": {"agree": 2, "disagree": 0}, "on_each_pair's_order": {"agree": 0, "disagree": 0, "too_close_to_tell": 1}, "mean_difference": -0.055, "mean_absolute_difference_as_percent_of_the_mean_size": 8.8, "mean_absolute_difference_in_changes_between_members_as_percent_of_their_mean_size": null}}}]}